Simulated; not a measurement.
{"formula": "ZnVAsO6", "space_group": "P-31c", "property": "Seebeck coefficient against doping and temperature", "of": {"carriers": "holes"}, "method": {"name": "Boltzmann equation at a constant relaxation time, on r²SCAN's bands with spin–orbit coupling", "program": "The DFT code and BoltzTraP2 26.3.1", "known_error": "In our only tests with gaps over 1 eV in r²SCAN, on three oxides and TiCoSb, whose gaps reach 2.2 eV, it fell short of all 14 measured coefficients, typically by a third. Our checks add no k-points between the lines that a note describes, so a value can occasionally be off by several times what they show, above all where many bands cross near an edge, as in a supercell."}, "notes": ["Each mass is that of one parabolic band with as many holes and the same conductivity or Seebeck coefficient.", "The values without an axis are for grains of all orientations side by side.", "While one sign of carrier conducts, the coefficient depends on how the relaxation time changes with energy, and not on its length. The second set of values has scattering in proportion to the density of states, which in doped crystals missed measurements by more, nearly always falling short, and sometimes had the wrong sign.", "Doping only moves the Fermi level in the static crystal's bands, which is crude at 10²¹ per cm³. Phonon drag and polarons are left out, and whether the crystal can be so doped or so heated isn't calculated.", "The remaining notes are on the crystal's structure and ground state.", "The gap in r²SCAN is typically 20 to 30% too narrow, by our tests."], "caution": "Some of these results are doubtful; see the notes after them.", "values": {"net_doping_per_cm3": [1e+18, 1e+19, 1e+20, 1e+21], "seebeck_coefficient_microvolt_per_K": {"300 K": [747, 549, 350, 154], "600 K": [804, 605, 407, 209], "900 K": [835, 642, 443, 246]}, "seebeck_coefficient_with_scattering_by_density_of_states_microvolt_per_K": {"300 K": [727, 529, 331, 135], "600 K": [782, 583, 385, 186], "900 K": [790, 618, 419, 221]}, "seebeck_coefficient_by_axis_microvolt_per_K": {"a": {"300 K": [760, 562, 364, 169], "600 K": [818, 620, 422, 224], "900 K": [843, 654, 456, 258]}, "c": {"300 K": [738, 540, 342, 144], "600 K": [792, 594, 396, 197], "900 K": [829, 631, 432, 234]}}, "conductivity_over_relaxation_time_1e18_per_ohm_m_s": {"300 K": [0.013, 0.13, 1.3, 12], "600 K": [0.0094, 0.094, 0.93, 8.7], "900 K": [0.0072, 0.072, 0.71, 6.7]}, "conductivity_over_relaxation_time_by_axis_1e18_per_ohm_m_s": {"a": {"300 K": [0.0074, 0.074, 0.74, 7.2], "600 K": [0.0062, 0.062, 0.62, 5.9], "900 K": [0.0051, 0.05, 0.5, 4.8]}, "c": {"300 K": [0.023, 0.23, 2.3, 21], "600 K": [0.016, 0.16, 1.6, 14], "900 K": [0.011, 0.11, 1.1, 11]}}, "undoped_seebeck_coefficient_microvolt_per_K": {"900 K": -311}, "undoped_seebeck_coefficient_with_scattering_by_density_of_states_microvolt_per_K": {"900 K": -788}, "undoped_seebeck_coefficient_by_axis_microvolt_per_K": {"a": {"900 K": -618}, "c": {"900 K": 973}}, "undoped_conductivity_over_relaxation_time_1e18_per_ohm_m_s": {"900 K": 0.0007}, "undoped_conductivity_over_relaxation_time_by_axis_1e18_per_ohm_m_s": {"a": {"900 K": 0.00085}, "c": {"900 K": 0.00041}}, "undoped_carriers_of_each_sign_per_cm3": {"900 K": 3.3e+16}, "fermi_level_below_the_valence_band_top_eV": {"300 K": [-0.17, -0.11, -0.05, 0.02], "600 K": [-0.39, -0.27, -0.15, -0.02], "900 K": [-0.63, -0.45, -0.27, -0.09]}, "conductivity_mass_in_electron_masses": {"300 K": [2.2, 2.2, 2.2, 2.4], "600 K": [3.0, 3.0, 3.0, 3.2], "900 K": [3.9, 3.9, 4.0, 4.2]}, "seebeck_mass_in_electron_masses": {"300 K": [7.1, 7.1, 7.1, 6.4], "600 K": [5.5, 5.5, 5.5, 5.2], "900 K": [4.9, 4.9, 4.9, 4.7]}, "highest_power_factor_over_relaxation_time_1e10_W_per_m_K2_s": {"300 K": 28, "600 K": 38, "900 K": 41}, "doping_at_that_power_factor_per_cm3": {"300 K": 8e+20, "600 K": 1e+21, "900 K": 1e+21}, "seebeck_coefficient_at_that_power_factor_microvolt_per_K": {"300 K": 177, "600 K": 209, "900 K": 246}, "gap_of_these_bands_eV": 1.64}, "structure": {"cell": {"a": 4.841, "c": 8.912}, "sites": [["Zn", "2b", 0, 0, 0], ["V", "2c", "1/3", "2/3", 0.25], ["As", "2d", "2/3", "1/3", 0.25], ["O", "12i", 0.0069, 0.366, 0.6368]], "relaxed_in": "r²SCAN", "starting_structure": "a calculated one from the Alexandria database"}, "ground_state": {"method": "r²SCAN", "program": "dft", "energy_above_hull_meV_per_atom": 81, "magnetic_order": "none"}, "notes_on_the_results": {"notes": ["The bands have a gap of 1.64 eV, against a gap of 1.64 eV without spin–orbit coupling.", "Within 0.3 eV of their top, the valence bands have maxima at a point near k = (0.3, 0, 0) (one valley), at L (3 valleys, 0.18 eV lower) and at a point near k = (0.55, −0.1, 0.27) (6 valleys, 0.30 eV lower). Here k is in the reciprocal axes of the conventional cell. Valleys with a barrier of under 15 meV between them count as one. Where two bands cross, the interpolation can make the crossing look like a valley.", "The sums count the calculated bands' states within 1.2 eV of the band edges, with BoltzTraP2's limit on the Fermi function's argument (fd._FD_XMAX) set to 60. For the second set, our script finds the mean squared velocity at each energy in bins of 0.005 meV, on up to eight randomly shifted k-meshes.", "BoltzTraP2 interpolated the bands from 368 k-points that symmetry leaves distinct, and misses further points near the edges by about 1 meV. The crystal's lattice planes lie up to 8.9 Å apart, so each k-point near a band edge was put on a line of 20 across the zone, at right angles to those planes. As a check, the sums were repeated with lines of half as many, and with a Fourier series that is smoother from one line to the next, each time with other random shifts. That changes the given tables of Seebeck coefficients and conductivities by 3% or less, with a coefficient's size taken as at least 86 μV/K and at most 500.", "At 900 K and light doping, the undoped crystal's own electrons and holes shrink the second set's values. Those values then hang on the gap.", "The undoped values hang on the gap, and the coefficient above all on the assumption that electrons and holes have the same relaxation time. At 900 K they hold only for a perfect crystal, since a real one's defects can outnumber so few carriers. At 300 and 600 K so few carriers cross the gap that they aren't given.", "The highest power factor is sought among the dopings of 10¹⁷ to 10²¹ per cm³ that give the coefficient the carriers' own sign, and leave the Fermi level within 0.5 eV of the gap. At 600 and 900 K it is still rising at one of those limits."]}, "run_times": {"this_property": ["r²SCAN+SOC single point with band energies, 2 runs (18 atoms, 75 k-points): 27 s (bands at 40 k-points) and 31 s (bands at 117 k-points) on 16 vCPUs (Intel Xeon).", "r²SCAN+SOC single point with band energies, 2 runs (18 atoms, 75 k-points): 33 s (bands at 128 k-points) and 2.2 min (bands at 129 k-points) on 16 vCPUs (Intel Xeon).", "BoltzTraP2, band interpolation and Boltzmann transport, 3 runs (18 atoms, 17 bands): from 23 s to 34 s (both of those: 368 irreducible k-points) on 4 vCPUs (AMD EPYC), summing to 87 s.", "BoltzTraP2, band interpolation and search for valleys (18 atoms, 17 bands, 117 irreducible k-points): 2 s on 4 vCPUs (AMD EPYC).", "Together these used 66 vCPU-minutes."]}}